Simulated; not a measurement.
{"formula": "CaCoIr", "space_group": "Imma", "property": "orbital make-up of the electronic states", "method": {"name": "r²SCAN, with Löwdin's projections of the states", "program": "our DFT code", "known_error": "In our tests on 61 crystals, our DFT code and VASP agreed within 0.05 eV on a centre and 1 point on a share nine times in ten, but another choice of orbitals often changes a share by 10 to 60% of itself, and typically moves a centre by 0.1 eV, or by 0.3 for an early metal's d and 0.7 for a metal's p."}, "notes": ["Our DFT code projects the states on free atoms' orbitals, made orthogonal by Löwdin's method, and our own script averages over energy, so counts and shares are approximate.", "A shell's centre is the mean energy of the middle 80% of its filled states, over all its element's atoms, and its marks are the means around their 10% and 90% points. Its count includes its share of the bonds, so a formally empty shell has one too.", "Energies are from the Fermi level, and states are counted down to −12 eV. A shell may have gaps between its marks, so its centre is a mean and needn't be a level. Weight in a distant band can pull a mark far out, and the centre too.", "Densities of states are of both spins, and are converged to about 5%, except beside narrow peaks and in dips. Those at the Fermi level are averaged over about 0.1 eV, so beside a steep edge they take in its tail.", "The rest of the states lies in shells that aren't named, such as most elements' outer s, or in no orbital, as between the atoms. Most metals' empty p shells aren't projected on, so their neighbours' counts and shares take in part of that weight.", "The empty d shell of Ca is projected on for the shares, and not for the counts.", "The d shell of Ca is wide enough to take in part of the neighbours' states, so its weight at the Fermi level can be too high.", "These states are calculated without spin–orbit coupling, which would split Ir 5d.", "The remaining notes are on the crystal's structure and ground state.", "r²SCAN puts the magnetic metals Cr, Fe and Co too low in energy beside many of their compounds, so one that has been made can seem unstable, most of all where that element is among its competing phases.", "r²SCAN can give a metal moments that are too large, or that the real one lacks, and can choose the wrong order."], "structure": {"cell": {"a": 5.301, "b": 5.379, "c": 7.114}, "sites": [["Ca", "4e", 0, 0.25, 0.627], ["Co", "4c", 0.25, 0.25, 0.25], ["Ir", "4a", 0, 0, 0]], "relaxed_in": "r²SCAN", "starting_structure": "a calculated one from the Alexandria database"}, "values": {"filled_shells": {"Co 3d": {"electrons_per_atom": 7.8, "centre_eV": -2.43, "lower_mark_eV": -4.2, "upper_mark_eV": -0.8}, "Ir 5d": {"electrons_per_atom": 8.3, "centre_eV": -2.79, "lower_mark_eV": -4.6, "upper_mark_eV": -0.9}}, "states_at_the_fermi_level_per_eV_per_atom": 0.57, "mean_states_per_eV_per_atom_in_ranges_from_the_fermi_level": {"−1.5 to 0 eV": 1.01, "−0.3 to 0 eV": 0.54, "0 to 0.3 eV": 0.56, "0 to 1.5 eV": 0.76}, "shares_at_the_fermi_level_percent": {"Ir 5d": 43, "Co 3d": 32, "Ca 3d": 10, "the rest": 16}, "states_at_the_fermi_level_per_eV_per_atom_of_its_element": {"Ca 3d": 0.17, "Co 3d": 0.54, "Ir 5d": 0.73}}, "ground_state": {"method": "r²SCAN", "program": "our DFT code", "energy_above_hull_meV_per_atom": 37, "magnetic_order": "antiferromagnetic"}, "notes_on_the_results": {"notes": ["Within 1.5 eV of the Fermi level the density of states, per eV and atom and averaged over about 0.1 eV, is highest (1.64) at the lower end of that range. Within 1.5 eV of the Fermi level it is lowest (0.52) at −0.20 eV."]}, "run_times": {"this_property": ["Our DFT code, r²SCAN single point with density of states, 2 runs (6 atoms, 10×10×10 k-mesh, 17×17×17 k-mesh for the density of states, spin-polarised): 96 s to 1.7 min each on 16 vCPUs (AMD EPYC).", "Of these, the runs added for the analysis of the shells (methods run: r²SCAN) used 27 vCPU-minutes.", "Of these, the runs added for the analysis of the Fermi level (methods run: r²SCAN) used 26 vCPU-minutes.", "A calculation may also rest on runs that weren't added for it."]}}